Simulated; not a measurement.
{"formula": "TeSe", "space_group": "P1", "property": "surface energy and band edges", "of": {"face": "(1 1 0)", "terminations": ["Te, with Se at 0.18 Å beneath it as cut", "2 Te, with 2 Se at 1.00 Å beneath it as cut"]}, "method": {"name": "r²SCAN+rVV10 on a slab", "program": "dft"}, "notes": ["The cut breaks no bond between nearest neighbours.", "The slab's two sides differ, so its energy and stress are their means, and any pair of numbers is in the order of the terminations.", "The slab is bare and stoichiometric. A learned potential (PET-OMat) chose its cut.", "The values leave out spin–orbit coupling.", "The remaining notes are on the crystal's structure and ground state.", "Without spin–orbit coupling, a narrow gap in r²SCAN+rVV10 of a compound of Sb, Te, Hg or Tl can be too wide as well as too narrow.", "With spin–orbit coupling a gap in r²SCAN+rVV10 is usually too narrow, so it needn't be nearer the real one than the gap without."], "caution": "Some of these results are doubtful; see the notes after them.", "values": {"mean_surface_energy_J_per_m2": null, "ionisation_energy_eV": null, "electron_affinity_eV": null}, "structure": {"cell": {"a": 4.314, "b": 4.361, "c": 10.986, "alpha": 89.07, "beta": 89.46, "gamma": 61.12}, "sites": [["Te", "1a", 0, 0, 0], ["Te", "1a", 0.0043, 0.9924, 0.5149], ["Te", "1a", 0.7362, 0.7229, 0.336], ["Se", "1a", 0.5047, 0.2229, 0.1666], ["Se", "1a", 0.504, 0.23, 0.6816], ["Se", "1a", 0.7339, 0.7725, 0.8357]], "relaxed_in": "r²SCAN+rVV10", "starting_structure": "a calculated one from the Materials Project", "slab": {"atoms": 36, "thickness_A": 22.4, "surface_cell": {"a": 4.41, "b": 10.99, "gamma": 89.6}}}, "ground_state": {"method": "r²SCAN+rVV10", "program": "dft", "energy_above_hull_meV_per_atom": 2, "magnetic_order": "none"}, "notes_on_the_results": {"notes": ["As cut, the slab has an electric field inside, from a polar cut or from charge that passes between its sides, and it wasn't relaxed. Another termination of this face needn't have one. Such a field tilts a slab's levels, and makes its energy depend on its thickness. So its figures are unreliable, and none is given as a value."], "on_the_method": {"known_error": "None applies, since it gives no value."}}, "run_times": {"this_property": ["The learned potential PET-OMat, first guess at the structure, which DFT may not use (6 atoms): 7 s on 4 vCPUs (Intel Xeon).", "The learned potential PET-OMat, screening and relaxations of candidate slabs, 6 runs (at most 128 atoms): from 46 s (1 face) to 2.6 min (14 faces) on 16 vCPUs (AMD EPYC), summing to 8.4 min.", "r²SCAN+rVV10 single point, 45 runs: from 6 s (6 atoms, 210 k-points) to 6.8 min (84 atoms, 35 k-points, cell with vacuum) on 16 vCPUs, summing to 81 min.", "r²SCAN+rVV10 single point, 3 runs (6 atoms, 189 k-points): 16 to 17 s each on 4 vCPUs (AMD EPYC), summing to 50 s.", "r²SCAN+rVV10 relaxation in a fixed cell, 12 runs (6 k-points, cell with vacuum): from 80 s (48 atoms, 7 steps) to 4.0 min (84 atoms, 7 steps) on 16 vCPUs, summing to 31 min.", "r²SCAN+rVV10 single point with band energies, 6 runs (12 k-points, bands at 17 k-points, cell with vacuum): from 4.0 min (72 atoms) to 6.4 min (84 atoms) on 16 vCPUs (AMD EPYC), summing to 32 min.", "r²SCAN+rVV10 single point with band energies, 2 runs (6 atoms, bands at 1 k-point): 10 s (96 k-points) and 11 s (112 k-points) on 4 vCPUs (AMD EPYC).", "HSE06 single point with band energies (6 atoms, 96 k-points, bands at 6 k-points): 44 s on 16 vCPUs (AMD EPYC).", "HSE06 single point, 6 runs (4 k-points, cell with vacuum): from 49 min (48 atoms) to 4.1 h (60 atoms) on 32 vCPUs, summing to 13 h.", "Together these used 450 vCPU-hours.", "These runs were for 10 cuts of its faces together."]}}